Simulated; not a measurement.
{"formula": "BaLu2O4", "space_group": "Pnma", "property": "point defect", "of": {"defect": "La on Ba's site"}, "method": {"name": "HSE06 supercell at one k-point, with the atoms relaxed from where r²SCAN left them after a search in PBEsol, and corrected for its size, with r²SCAN's changes of energy in a larger supercell of 168 atoms", "program": "VASP 6.6.1, with our DFT code for the band gap and the permittivities, and pydefect 0.10.1 for the correction", "known_error": "Twenty donors' levels were 0.13 eV from measured ones on average, but the eight deeper than 0.1 eV were 0.3 off and the worst 1.2; those tests had no larger supercell and no relaxation in the hybrid."}, "notes": ["Charges from +1 to −1 were calculated, in a supercell of 84 atoms whose images lie 10.1 Å apart. There, at one mean-value k-point, away from Γ, VASP relaxed 20 defect structures with PBEsol, and then, with r²SCAN, the best at each charge that the defect held. A relaxation stops, often at its first step in the second functional, once it is predicted to gain under 4 meV more in the first or 8 meV in the second, and that gain is counted. One that runs out of steps may have up to 50 meV left. The size correction (after Kumagai and Oba) uses a static permittivity of 16.3 to 18.8 by axis.", "Only the nearest neighbours are listed, so longer bonds may be left out.", "The remaining notes are on the crystal's structure and ground state.", "The gap in r²SCAN is typically 20 to 30% too narrow, by our tests."], "caution": "Some of these results are doubtful; see the notes after them.", "values": {"host_band_gap_eV": 4.72, "stable_charges": null, "transition_levels": [{"charges": "+1/0", "above_valence_band_eV": null, "below_conduction_band_eV": null}]}, "structure": {"cell": {"a": 10.299, "b": 3.379, "c": 11.93}, "sites": [["Ba", "4c", 0.2463, 0.25, 0.1499], ["Lu", "4c", 0.0724, 0.25, 0.3897], ["Lu", "4c", 0.0782, 0.25, 0.8921], ["O", "4c", 0.07, 0.25, 0.5738], ["O", "4c", 0.2908, 0.25, 0.8461], ["O", "4c", 0.3866, 0.25, 0.5179], ["O", "4c", 0.4804, 0.25, 0.2825]], "relaxed_in": "r²SCAN", "starting_structure": "a calculated one from the Materials Project"}, "ground_state": {"method": "r²SCAN", "program": "our DFT code", "energy_above_hull_meV_per_atom": 0, "magnetic_order": "none"}, "notes_on_the_results": {"notes": ["VASP then relaxed the perfect cell and four of the defect's structures in HSE06, on the same lattice. The perfect cell's atoms moved by up to 0.01 Å, which gained 0.02 eV, and the defect's structures were given the same moves beforehand. The valence-band top is the perfect cell's highest level, moved by r²SCAN's step from its k-point to the true top. The gap of 4.72 eV is HSE06's by our DFT code on r²SCAN's structure, plus the 0.03 eV by which relaxing widened it at the cell's k-point.", "The study in r²SCAN has these doubts. At a charge of 0 the electron settles on La, whose empty 4f levels r²SCAN puts too low, so that charge's energy and levels aren't settled. The hybrid started only from its structures, so a level beside a charge of 0 isn't settled here either.", "With r²SCAN, VASP also relaxed the states that are stable or nearly so in a larger supercell, of 168 atoms whose images lie 14.5 Å apart, and corrected them likewise. That changed their energies by −0.01 eV at +1 and +0.02 eV at 0. HSE06 wasn't run in that cell, and its energies at those charges are given the same changes.", "As the Fermi level rises through the gap, the defect's charge seems to go from +1 to 0. (+1/0) isn't settled: at a charge of 0, the study in r²SCAN, with self-interaction taken out, traps its electron, and the hybrid binds it less than that study does, and by under 0.6 eV if at all, starting from a structure from that study. It isn't known whether the defect can turn negative.", "Counting from the valence-band top, the study from r²SCAN's energies, in HSE06's gap of 4.69 eV on r²SCAN's structure, has (+1/0) at 4.34 eV. That study's energy at a charge of 0 isn't plain r²SCAN's, whose self-interaction tends to spread a carrier. The trapped electron's energy is taken from its orbital, as calculated in the same structure without that carrier. Not all of that study's levels are settled.", "At a charge of +1, it has 8 O at 2.48 to 2.80 Å, where Ba had 8 O at 2.67 to 2.90 Å.", "The defect's own relaxation in HSE06 gained 0.00 eV at +1. With self-interaction taken out, the study in r²SCAN traps an electron 0.36 eV from the conduction-band bottom, at a charge of 0. Methods can differ by half an eV or more on such a carrier, even on one structure.", "Where La has a partly filled d or f shell, its levels are less sure, since its starting structures and spins come from semilocal functionals, and a hybrid too can misplace such a shell. At a charge of −1 the extra electrons spread widely from each of the search's usual starting structures that settled in PBEsol, whose conduction band lies too low. So four distorted starting structures were relaxed again at a k-point where that band lies 1.00 eV higher. None gave a settled structure with those electrons localised in the gap. A DX centre isn't ruled out.", "These further numbers aren't settled. A state at a charge of 0 isn't counted, since a carrier is bound less than in r²SCAN with its self-interaction taken out. A state at a charge of −1 isn't counted, since a carrier is held only weakly or loosely, and a distortion that wasn't calculated might trap it. If they are counted, then by HSE06's own states, at +1, 0 and −1, (+1/0) lies 0.08 eV below the conduction-band bottom, and the uncounted state at a charge of −1 misses being stable by 0.29 eV. The energy of so spread an electron depends on the cell. At its one k-point, the perfect crystal's lowest empty level lies 0.34 eV above the conduction-band bottom, and the electron gains up to 0.11 eV by exchange with itself.", "No starting structure put a second electron into the first one's distortion, so a state with two may lie lower than any here, which would deepen its level or add one.", "HSE06 often makes so wide a gap too narrow, by a few tenths of an eV or, in the widest, by over 2 eV, so levels may lie further from one edge or both than is given, and one just inside the true gap may be missed.", "The remaining notes are on the crystal's structure and ground state.", "Learned potentials relaxed some other structures of this formula and put them higher, and DFT didn't calculate them, so one may still be lower."]}, "run_times": {"this_property": ["Our DFT code, r²SCAN single point (28 atoms, 24 k-points): 40 s on 4 vCPUs (Intel Xeon Platinum 8259CL).", "Our DFT code, HSE06 single point with band energies (28 atoms, 12 k-points, bands at 3 k-points): 2.3 min on 16 vCPUs (AMD EPYC).", "Our DFT code, r²SCAN single point with band energies (28 atoms, 48 k-points, bands at 4 k-points): 24 s on 4 vCPUs (AMD EPYC 9R45).", "Our DFT code, r²SCAN DFPT Γ-point phonons, permittivity and Born charges with their ground state (28 atoms, 24 k-points, further k-points of its own for the field's response): 7 s on one H100 GPU.", "pydefect, finite-size charge corrections, 30 runs: 2 to 6 s each on 4 vCPUs, summing to 1.8 min.", "Its runs, timed or not, include those on the perfect crystal, and the semilocal search for the defect's structures."]}}